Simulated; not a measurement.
{"formula": "CuNbO3", "space_group": "C2/m", "property": "relaxed structure and formation energy", "method": {"name": "r²SCAN", "program": "dft", "known_error": "On oxides and halides in our tests, it missed measured formation enthalpies by 0.07 eV per atom and volumes by 1% on average. Its competing phases and elements may have used one too. Put on one zero, their energies agreed within 0.13 meV per atom in nine of ten, but about one magnetic run in fifty ended in another state."}, "notes": ["A learned potential took the relaxation's first steps, and DFT finished it. No distortion of lower symmetry was looked for, except any that an order of spins or orbitals brings, so the crystal may be unstable against one.", "The hull is built from a list of measured and predicted phases of these elements, in the same method. Most of those were relaxed by a learned potential and then loosely by DFT, which in a few left the potential's cell as it was.", "In our tests the cohesive energies of 22 transition metals missed by 0.4 eV per atom on average, and a compound carries its elements' errors in proportion.", "A label such as Cu1 counts that element's sites, in the structure's order.", "The formation energy is relative to fcc Cu, bcc Nb and O₂ molecules.", "r²SCAN binds monovalent Cu in oxides too weakly against divalent Cu and the metal, by about 0.1 eV for each Cu atom in our test against measurement. So it makes Cu₂O unstable against CuO and Cu, though the real one is stable.", "r²SCAN puts Cu's and Ag's filled d levels too high, so such a compound's gap is typically 0.8 to 1.5 eV too narrow, and can close."], "values": {"formation_energy_eV_per_atom": -2.144, "energy_above_hull_meV_per_atom": 32, "cohesive_energy_eV_per_atom": 5.91, "band_gap_eV": 1.23, "gap_is_direct": false, "least_direct_gap_eV": 1.27, "density_g_per_cm3": 4.93, "volume_Å3_per_atom": 13.76, "magnetic_order": "none", "dimensions_of_bonding": 3, "is_polar": false, "nearest_neighbours_Å": {"Cu–O": 1.79, "Nb–O": 1.79}, "neighbours": {"Cu1": "2 O at 1.86 Å (175° apart) and 3 Cu (1 at 2.63 and 2 at 2.82 Å)", "Cu2": "2 O at 1.79 and 1.82 Å (177° apart) and 2 Cu at 2.82 Å", "Nb1 and Nb2": "6 O at 1.79 to 2.25 Å [NbO₆ octahedron, uneven bonds, angles 73 to 102°]", "O1": "1 Cu at 1.82 Å and 3 Nb (2 at 2.15 and 1 at 2.25 Å)", "O2": "1 Cu at 1.79 Å and 1 Nb at 1.79 Å (Cu–O–Nb 129°)", "O3": "1 Cu at 1.86 Å and 2 Nb at 2.00 and 2.06 Å", "O4": "2 Nb at 1.87 and 1.96 Å (173° apart)"}, "shortest_distances_of_other_pairs_Å": {"Cu–Nb": 3.23, "Nb–Nb": 3.33}, "lowest_mixture_of_other_formulas": [{"formula": "Nb2O5", "space_group": "C2/c", "share_of_atoms": 0.7, "formation_energy_eV_per_atom": -2.889, "structure_is_from": "the Materials Project"}, {"formula": "CuO", "space_group": "C2/c", "share_of_atoms": 0.2, "formation_energy_eV_per_atom": -0.771, "structure_is_from": "the Materials Project"}, {"formula": "Cu", "share_of_atoms": 0.1}], "energy_above_that_mixture_meV_per_atom": 32}, "measured": ["Measured at an unlisted temperature: a = 9.488 Å, b = 8.440 Å, c = 6.763 Å and β = 90.93° (Chemica Scripta 23, 157, 1984; COD 1530352). The relaxed volume is 1.6% larger. In the measured cell, the relaxed fractional coordinates put every atom within 0.17 Å of its measured place.", "The measured optical gap is 2 eV, at an unstated temperature, taken here to be of the form with space group C2/m (quoted by Kanhere and Chen, Molecules, 2014).", "Measured: band gap 2.0 eV.", "Measured: band gap 2.0 eV (approximate value).", "Measured: band gap 1.89 eV (powder, diffuse reflectance).", "Measured: smallest direct gap 2.09 eV (powder, diffuse reflectance).", "Measured: volume 13.54 Å³/atom (diffraction)."], "structure": {"cell": {"a": 9.545, "b": 8.549, "c": 6.746, "beta": 90.47}, "sites": [["Cu", "4g", 0, 0.1536, 0], ["Cu", "4i", 0.2184, 0, 0.2057], ["Nb", "4h", 0, 0.2015, 0.5], ["Nb", "4i", 0.2519, 0, 0.7297], ["O", "4i", 0.1287, 0, 0.4435], ["O", "4i", 0.3161, 0, 0.9803], ["O", "8j", 0.0956, 0.1636, 0.761], ["O", "8j", 0.131, 0.3381, 0.3913]], "relaxed_in": "r²SCAN", "before_relaxation": {"source": "a measured one from the Crystallography Open Database", "space_group": "C2/m", "cell": {"a": 9.488, "b": 8.44, "c": 6.763, "beta": 90.93}, "sites": [["Cu", "4g", 0, 0.1731, 0], ["Cu", "4i", 0.2318, 0, 0.2162], ["Nb", "4h", 0, 0.2021, 0.5], ["Nb", "4i", 0.2507, 0, 0.7354], ["O", "4i", 0.1284, 0, 0.4442], ["O", "4i", 0.3204, 0, 0.9813], ["O", "8j", 0.099, 0.1682, 0.7618], ["O", "8j", 0.1298, 0.3365, 0.3918]]}}, "notes_on_the_results": {"notes": ["Through its 6 O, Nb1 shares edges with 3 Nb, and corners with 2 Nb (Nb–O–Nb 173°). Through its 6 O, Nb2 shares edges with 2 Nb, and corners with 2 Nb (Nb–O–Nb 173°). That count leaves out Cu.", "Another structure of this formula, in space group P2_1/c, lies 41 meV per atom above the crystal.", "The relaxed crystal is itself among the listed phases, one from the Materials Project, and the Materials Project or the COD lists a sample in its space group.", "No lower state came from starting with parallel or opposed spins.", "The band gap is indirect, from Γ to a point near k = (0, 0.58, 0). The least direct gap lies at a point near k = (0, 0.53, 0). Here k is in the reciprocal axes of the conventional cell."]}, "run_times": {"relaxation_and_ground_state": ["r²SCAN single point, 4 runs (20 atoms): from 6 s (24 k-points, light settings) to 18 s (24 k-points, spin-polarised, light settings) on 4 vCPUs (AMD EPYC), summing to 49 s.", "r²SCAN single point (20 atoms, 144 k-points): 12 s on 16 vCPUs (AMD EPYC).", "r²SCAN relaxation (20 atoms, 36 k-points, 7 steps): 11 s on 16 vCPUs (AMD EPYC).", "r²SCAN single point with band energies, 2 runs (20 atoms, 36 k-points): 8 s (bands at 52 k-points) and 11 s (bands at 61 k-points) on 16 vCPUs (AMD EPYC).", "r²SCAN single point with band energies (20 atoms, 36 k-points, bands at 17 k-points): 11 s on 4 vCPUs (AMD EPYC).", "Together these used 15 vCPU-minutes."]}}